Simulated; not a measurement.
{"formula": "GaAl3O6", "space_group": "P-1", "property": "point defect", "of": {"defect": "interstitial O"}, "method": {"name": "r²SCAN supercell at one k-point, searched from several starting structures in PBEsol, corrected for its size, and set against HSE06's band edges, with the energies of the states that are stable or nearly so from a larger supercell of 240 atoms", "program": "VASP 6.6.1, with our DFT code for the band edges and the permittivity, and pydefect 0.10.1 for the correction", "known_error": "This sort of defect wasn't checked systematically, but donors' levels deeper than 0.1 eV were 0.4 eV from measured ones on average, and anion vacancies' 0.6 eV; formation energies were 0.5 eV off for Schottky and Frenkel pairs, nearly all in halides, and a like calculation of neutral oxygen vacancies was 0.8 eV off; those tests had no larger supercell."}, "notes": ["Charges from 0 to −2 were calculated, in a supercell of 120 atoms whose images lie 10.2 Å apart. There, at one mean-value k-point, away from Γ, VASP relaxed 45 defect structures with PBEsol, and then, with r²SCAN, the best at each charge that the defect held. A relaxation stops, often at its first step in the second functional, once it is predicted to gain under 4 meV more in the first or 8 meV in the second, and that gain is counted. One that runs out of steps may have up to 50 meV left. The size correction (after Kumagai and Oba) uses a static permittivity of 8.2 to 9.6 by axis.", "Each charge's spin was chosen in PBEsol, at a k-point that splits degenerate levels, so a higher one may be the true one. Only its likeliest places were calculated, so a lower one may have been missed. Only the nearest neighbours are listed, so longer bonds may be left out. HSE06 often makes so wide a gap too narrow, by a few tenths of an eV or, in the widest, by over 2 eV, so levels may lie further from one edge or both than is given, and one just inside the true gap may be missed. The edges' error also passes into the formation energies of charged states, and of those with a shallow or localised carrier.", "The remaining notes are on the crystal's structure and ground state.", "The gap in r²SCAN is typically 20 to 30% too narrow, by our tests."], "values": {"host_band_gap_eV": 5.76, "stable_charges": [0, -1, -2], "further_charges_may_be_stable": true, "transition_levels": [{"charges": "0/-1", "above_valence_band_eV": 3.05, "below_conduction_band_eV": 2.71}, {"charges": "-1/-2", "above_valence_band_eV": 3.52, "below_conduction_band_eV": 2.25}], "formation_energy_with_fermi_level_at_valence_band_top_eV": {"0": 3.38, "-1": 6.43, "-2": 9.94}, "formation_energy_with_fermi_level_in_mid_gap_eV": 3.38, "growth_for_these_energies": {"favours_the_defect": "most", "chemical_potentials_from_elements_at_0_K_eV": {"O": -1.1}, "in_equilibrium_with": ["the phases into which the crystal would decompose, in its place", "O₂ gas at 1000 K and 1 bar"]}, "opposite_growth": {"chemical_potentials_from_elements_at_0_K_eV": {"O": -3.36}, "in_equilibrium_with": ["the phases into which the crystal would decompose, in its place", "solid Al₂O₃ from the Materials Project", "solid GaO from our own calculations"], "adds_to_formation_energy_eV": 2.26}, "unpaired_electrons": {"0": 0, "-1": 1, "-2": 0}, "capture_of_a_carrier": {"charge_before": -1, "captures": "hole", "zero_phonon_line_eV": 3.05, "relaxation_energy_eV": 1.85, "mean_phonon_energy_meV": 53, "huang_rhys_factor": 34.9, "classical_barrier_to_nonradiative_capture_eV": 0.19, "emission_peak_if_radiative_eV": 1.2, "emission_width_at_300_K_eV": 0.84}}, "structure": {"cell": {"a": 5.67, "b": 5.864, "c": 6.13, "alpha": 76.17, "beta": 76.28, "gamma": 89.99}, "sites": [["Ga", "2i", 0.2041, 0.2051, 0.181], ["Al", "2i", 0.2035, 0.7043, 0.1822], ["Al", "2i", 0.3173, 0.0799, 0.6822], ["Al", "2i", 0.3179, 0.579, 0.6813], ["O", "2i", 0.1093, 0.3299, 0.6803], ["O", "2i", 0.1165, 0.8329, 0.6678], ["O", "2i", 0.2577, 0.5078, 0.003], ["O", "2i", 0.2586, 0.9907, 0.0034], ["O", "2i", 0.433, 0.6613, 0.3453], ["O", "2i", 0.4389, 0.1643, 0.3518]], "relaxed_in": "r²SCAN", "starting_structure": "an ordered model of a disordered alloy, made by putting other elements into a structure from the Materials Project or the Crystallography Open Database and relaxing it with the learned potential PET-OMat"}, "ground_state": {"method": "r²SCAN", "program": "our DFT code", "energy_above_hull_meV_per_atom": 12, "magnetic_order": "none"}, "notes_on_the_results": {"notes": ["Aligned by the mean electrostatic potential, HSE06's valence-band top lies 0.90 eV below r²SCAN's, and its conduction-band bottom 0.22 eV above r²SCAN's, whose gap is 4.64 eV with the supercell's settings. Unless it is said below, a deep level stays put while those edges move, so its depth changes by that edge's shift.", "With r²SCAN, VASP also relaxed the states that are stable or nearly so in a larger supercell, of 240 atoms whose images lie 14.1 Å apart, and corrected them likewise. That changed their energies by −0.07 eV at 0, −0.09 eV at −1 and −0.15 eV at −2. The results include those changes, while the structures, the relaxation that follows a capture and any other state's energy are the first cell's. Counting from the valence-band top, the first cell alone gave (0/−1) at 3.07 eV; (−1/−2) at 3.58 eV.", "At a charge of −2, it has 3 Al at 1.86 to 1.97 Å and 1 O at 2.26 Å, and 2 O atoms have moved 0.7 to 0.8 Å away from it. At a charge of −1, with one unpaired electron and 58% of the atoms' spin on one O, it has 2 Al at 1.89 Å and 2 O at 2.06 Å. At a charge of 0, it has 2 O at 1.64 to 1.99 Å and 1 Al at 1.92 Å.", "These energies put the crystal 12 meV per atom above its competing phases of other formulas, which is within the functional's error, so it is taken as level with them, which narrows the chemical potentials' range or fixes them. From its element at 0 K, whatever else that would form, it costs 1.10 eV less.", "At a charge of −1 the defect can capture a hole from the valence-band top, which frees 3.05 eV. The atoms then move, by 2.7 amu^½ Å in mass-weighted distance, and give 1.85 eV to phonons, so the emission peaks at 1.20 eV. Of that relaxation, 0.36 eV is the correction for the cell's size, mostly for the ions' polarisation beyond it. The motion and its forces are only those within the cell. By the forces that set off that motion, the phonons' mean energy is 53 meV, and so the Huang–Rhys factor is 35. That makes the band 0.74 eV wide at half its height in the cold, and 0.84 eV at 300 K. The two states' parabolas cross 0.19 eV up, which is the classical barrier to capture without light. Any error in HSE06's gap passes into these energies. Stiff modes rule the phonons' mean energy, so the Huang–Rhys factor is a lower bound. The hole is taken from its band's edge, though by this method it first traps itself in this crystal, by 0.67 eV, which would lower the zero-phonon line by as much. In our tests in GaN, this method's emission peaks were 0.15 to 0.9 eV too low.", "No run was made at a positive charge, since the search stops where PBEsol shows no level of the defect's own for more holes, so such a state isn't ruled out.", "O₂ is taken as no richer than at 1000 K and 1 bar, and all else is at 0 K. With the Fermi level less than 0.79 eV below the conduction-band bottom its energy is below zero, so it would form until it had pushed the Fermi level back."]}, "run_times": {"this_property": ["Our DFT code, r²SCAN single point (20 atoms, 48 k-points): 9 s on 4 vCPUs (Intel Xeon 6975P-C).", "Our DFT code, HSE06 single point with band energies (20 atoms, 36 k-points, bands at 6 k-points): 82 s on 16 vCPUs (AMD EPYC).", "Our DFT code, r²SCAN single point with band energies (20 atoms, 100 k-points, bands at 4 k-points): 10 s on 4 vCPUs (AMD EPYC 9R45).", "Our DFT code, r²SCAN DFPT Γ-point phonons, permittivity and Born charges with their ground state (20 atoms, 48 k-points, further k-points of its own for the field's response): 4 s on one H100 GPU.", "pydefect, finite-size charge corrections, 29 runs: 2 to 3 s each on 4 vCPUs (Intel Xeon), summing to 69 s.", "Its runs, timed or not, include those on the perfect crystal, and any on an element, but not those behind its hull of competing phases."]}}